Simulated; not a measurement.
{"formula": "Al17O21N3", "space_group": "P1", "property": "point defect", "of": {"defect": "O on N's site", "site": ["N", "1a", 0.8615, 0.0944, 0.8359]}, "method": {"name": "HSE06 supercell at one k-point, with the atoms held where r²SCAN left them after a search in PBEsol, and corrected for its size", "program": "VASP 6.6.1, with our DFT code for the band gap and the permittivities, and pydefect 0.10.1 for the correction"}, "notes": ["Only the nearest neighbours are listed, so longer bonds may be left out.", "The remaining notes are on the crystal's structure and ground state.", "The gap in r²SCAN is typically 20 to 30% too narrow, by our tests."], "caution": "Some of these results are doubtful; see the notes after them.", "structure": {"cell": {"a": 5.656, "b": 7.923, "c": 9.643, "alpha": 66.24, "beta": 73, "gamma": 89.6}, "sites": [["Al", "1a", 0, 0, 0], ["Al", "1a", 0.0035, 0.9971, 0.5058], ["Al", "1a", 0.0824, 0.7012, 0.8335], ["Al", "1a", 0.1705, 0.1707, 0.6706], ["Al", "1a", 0.1809, 0.6571, 0.1637], ["Al", "1a", 0.2632, 0.6252, 0.5082], ["Al", "1a", 0.3358, 0.3366, 0.8489], ["Al", "1a", 0.3517, 0.3309, 0.3306], ["Al", "1a", 0.419, 0.0327, 0.1677], ["Al", "1a", 0.5026, 0.9963, 0.5072], ["Al", "1a", 0.5951, 0.9652, 0.8413], ["Al", "1a", 0.6521, 0.6619, 0.6833], ["Al", "1a", 0.6692, 0.6589, 0.1627], ["Al", "1a", 0.744, 0.3687, 0.505], ["Al", "1a", 0.8243, 0.3295, 0.8465], ["Al", "1a", 0.8287, 0.8228, 0.3447], ["Al", "1a", 0.9233, 0.294, 0.1779], ["O", "1a", 0.0096, 0.2475, 0.0021], ["O", "1a", 0.0145, 0.2391, 0.5029], ["O", "1a", 0.1456, 0.904, 0.1723], ["O", "1a", 0.1682, 0.4164, 0.1891], ["O", "1a", 0.1678, 0.4046, 0.6833], ["O", "1a", 0.1694, 0.9242, 0.6612], ["O", "1a", 0.3206, 0.089, 0.843], ["O", "1a", 0.3272, 0.0814, 0.3427], ["O", "1a", 0.338, 0.5754, 0.8327], ["O", "1a", 0.3429, 0.5828, 0.3256], ["O", "1a", 0.4944, 0.7577, 0.0202], ["O", "1a", 0.504, 0.2407, 0.9958], ["O", "1a", 0.6619, 0.4175, 0.6837], ["O", "1a", 0.6679, 0.4205, 0.1813], ["O", "1a", 0.6804, 0.9111, 0.6662], ["O", "1a", 0.6897, 0.9046, 0.1726], ["O", "1a", 0.8415, 0.0676, 0.3468], ["O", "1a", 0.8399, 0.5764, 0.8219], ["O", "1a", 0.8477, 0.5951, 0.326], ["O", "1a", 0.9982, 0.7589, 0.5003], ["O", "1a", 1.0001, 0.7455, 0.0138], ["N", "1a", 0.4823, 0.2355, 0.5063], ["N", "1a", 0.5239, 0.7585, 0.506], ["N", "1a", 0.8615, 0.0944, 0.8359]], "relaxed_in": "r²SCAN", "starting_structure": "a calculated one from the Materials Project"}, "values": {"host_band_gap_eV": 5.87, "stable_charges": null, "transition_levels": [{"charges": "+1/-1", "above_valence_band_eV": null, "below_conduction_band_eV": null}]}, "ground_state": {"method": "r²SCAN", "program": "our DFT code", "energy_above_hull_meV_per_atom": 52, "magnetic_order": "none"}, "notes_on_the_results": {"notes": ["Charges from +1 to −1 were calculated, in a supercell of 82 atoms whose images lie 9.6 Å apart. There, at one mean-value k-point, away from Γ, VASP relaxed 13 defect structures with PBEsol, and then, with r²SCAN, the best at each charge that the defect held. A relaxation stops, often at its first step in the second functional, once it is predicted to gain under 4 meV more in the first or 8 meV in the second, and that gain is counted. One that runs out of steps may have up to 50 meV left. The size correction (after Kumagai and Oba) uses a static permittivity of 8.9 to 9.5 by axis. Of three sites it is on the one that is lowest at a charge of +1, by 0.13 and 0.19 eV in PBEsol. Its other charges were started only there, and on another site its levels may differ.", "VASP then ran HSE06 on three of the defect's structures and on the perfect cell, with the atoms held. Those are the states that were stable in r²SCAN or might become so, and the hybrid hasn't tested any other charge. The valence-band top is the perfect cell's highest level, moved by r²SCAN's step from its k-point to the true top, and the gap of 5.9 eV is HSE06's by our DFT code.", "As the Fermi level rises through the gap, the defect's charge seems to go from +1 to −1. (+1/−1) isn't settled: at a charge of 0, the search for a trapped electron found only one that has at most a quarter of its orbital on any one atom, and whose depth this method can't give. Such a carrier can still be a small polaron that one atom shares with its neighbours. By r²SCAN or r²SCAN+rVV10, with the self-interaction taken out, most that we examined had over two thirds of their orbital on seven atoms. Whatever that state's energy, the charges +1 and −1 cross 5.76 eV above the valence-band top and 0.11 eV below the conduction-band bottom, so the donor level is at least that deep. The charge of −1 may not be stable at all, since the state at a charge of 0 may lie lower.", "Counting from the valence-band top, the study from r²SCAN's energies, in the same gap, has (+1/0) not settled.", "At a charge of +1, it has 4 Al at 1.83 to 2.01 Å, where N had 4 Al at 1.80 to 1.91 Å. At a charge of −1, it has 3 Al at 1.82 to 1.96 Å, where N had 4 Al at 1.80 to 1.91 Å (of which 1 Al is now 2.63 Å away), and one Al atom has moved 0.7 Å away from the defect's site.", "In HSE06 some of the charge is in a band at a charge of 0, so that state is left out.", "These further numbers aren't settled. A state at a charge of 0 isn't counted, since some of the charge is in a band. If it is counted, then by HSE06's own states, at +1, 0 and −1, (+1/0) lies 0.45 eV inside the conduction band. The energy of an electron in a wide orbital depends on the cell. At its one k-point, the perfect crystal's lowest empty level lies 0.95 eV above the conduction-band bottom, and the electron gains up to 0.17 eV by exchange with itself.", "HSE06 often makes so wide a gap too narrow, by a few tenths of an eV or, in the widest, by over 2 eV, so levels may lie further from one edge or both than is given, and one just inside the true gap may be missed."], "on_the_method": {"known_error": "This sort of defect wasn't checked systematically, but donors' levels deeper than 0.1 eV were 0.3 eV from measured ones on average, and anion vacancies' 0.5 eV."}}, "run_times": {"this_property": ["Our DFT code, r²SCAN single point (41 atoms, 36 k-points): 31 s on 4 vCPUs (Intel Xeon 6975P-C).", "Our DFT code, HSE06 single point with band energies (41 atoms, 16 k-points, bands at 2 k-points): 3.2 min on 16 vCPUs (AMD EPYC).", "Our DFT code, r²SCAN single point with band energies (41 atoms, 54 k-points, bands at 4 k-points): 38 s on 4 vCPUs (AMD EPYC 9R45).", "Our DFT code, r²SCAN DFPT Γ-point phonons, permittivity and Born charges with their ground state (41 atoms, 36 k-points, further k-points of its own for the field's response): 2.4 min on 16 vCPUs (AMD EPYC).", "pydefect, finite-size charge corrections, 18 runs: 2 to 3 s each on 4 vCPUs, summing to 43 s.", "Its runs, timed or not, include those on the perfect crystal, and the semilocal search for the defect's structures."]}}